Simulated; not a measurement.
{"formula": "Sr6Ca2Mn5Fe3O24", "space_group": "P2", "property": "magnetic ground state among collinear orders", "method": {"name": "r²SCAN+U (U = 1.7 eV on Mn and 2.5 eV on Fe)", "program": "dft", "known_error": "On oxides and halides with a U in our tests, it told rightly whether a magnet has a net moment or is an antiferromagnet in 158 of 184, missed measured ordered moments by 0.3 μB on average, and gave an order to 10 of 11 that really have none. Its competing phases and elements may have used any of our builds. Put on one zero, their energies agreed within 0.13 meV per atom in nine of ten, but about one magnetic run in fifty ended in another state."}, "notes": ["The moments are spins alone, and a site's is that within a sphere whose radius is about 0.4 of its atom's shortest bond.", "A label such as Mn1 counts that element's sites, in the structure's order.", "The polarisation is averaged over about 0.1 eV."], "caution": "Some of these results are doubtful; see the notes after them.", "values": {"magnetic_order": "ferrimagnetic", "kind_of_order_is_decided_in_this_method": false, "net_moment_μB_per_formula_unit": 15.0, "magnetisation_T": 0.4, "site_moments_μB": {"Mn1": 2.63, "Mn2": -2.51, "Mn3": 2.73, "Mn4": -2.46, "Mn5": 2.65, "Fe1": 3.5, "Fe2": 3.38, "Fe3": 3.44, "O3": 0.03, "O4": 0.03, "O7": 0.03, "O8": 0.04, "O9": 0.04, "O14": 0.03}, "spin_polarisation_at_fermi_level_percent": 73, "whole_band_gap_of_the_insulating_spin_eV": 1.0, "list_of_orders": [{"order": "the ground state's order (spins opposed in all of the Mn1–Mn4 pairs at 3.79 Å, all of the Mn2–Mn5 pairs at 3.79 Å, none of the Fe3–Mn3 pairs at 3.79 Å, none of the Fe1–Mn1 pairs at 3.81 Å and all of the Mn2–Mn3 pairs at 3.81 Å)", "energy_meV_per_magnetic_atom": -15.9}, {"order": "spins opposed in none of the Mn1–Mn4 pairs at 3.79 Å, all of the Mn2–Mn5 pairs at 3.79 Å, none of the Fe3–Mn3 pairs at 3.79 Å, none of the Fe1–Mn1 pairs at 3.81 Å and all of the Mn2–Mn3 pairs at 3.81 Å", "energy_meV_per_magnetic_atom": -15.0}, {"order": "spins opposed in none of the Mn1–Mn4 pairs at 3.79 Å, none of the Mn2–Mn5 pairs at 3.79 Å, none of the Fe3–Mn3 pairs at 3.79 Å, none of the Fe1–Mn1 pairs at 3.81 Å and all of the Mn2–Mn3 pairs at 3.81 Å", "energy_meV_per_magnetic_atom": -9.7}, {"order": "parallel spins", "energy_meV_per_magnetic_atom": 0}, {"order": "Fe opposed to Mn (spins opposed in none of the Mn1–Mn4 pairs at 3.79 Å, none of the Mn2–Mn5 pairs at 3.79 Å, all of the Fe3–Mn3 pairs at 3.79 Å, all of the Fe1–Mn1 pairs at 3.81 Å and none of the Mn2–Mn3 pairs at 3.81 Å)", "energy_meV_per_magnetic_atom": 48}, {"order": "spins opposed in all of the Mn1–Mn4 pairs at 3.79 Å, all of the Mn2–Mn5 pairs at 3.79 Å, all of the Fe3–Mn3 pairs at 3.79 Å, all of the Fe1–Mn1 pairs at 3.81 Å and all of the Mn2–Mn3 pairs at 3.81 Å", "energy_meV_per_magnetic_atom": 103}]}, "structure": {"cell": {"a": 7.581, "b": 7.643, "c": 7.603, "beta": 90}, "sites": [["Sr", "2e", 0.2493, 0, 0.7505], ["Sr", "2e", 0.2493, 0.5008, 0.2492], ["Sr", "2e", 0.2488, 0.5008, 0.7507], ["Ca", "2e", 0.2475, 0.9998, 0.2478], ["Mn", "1a", 0, 0.2487, 0], ["Mn", "1a", 0, 0.7523, 0], ["Mn", "1b", 0, 0.752, 0.5], ["Mn", "1c", 0.5, 0.2486, 0], ["Mn", "1c", 0.5, 0.7523, 0], ["Fe", "1b", 0, 0.2486, 0.5], ["Fe", "1d", 0.5, 0.2484, 0.5], ["Fe", "1d", 0.5, 0.7522, 0.5], ["O", "1a", 0, 0.0001, 0], ["O", "1a", 0, 0.5009, 0], ["O", "1b", 0, 0.502, 0.5], ["O", "1b", 0, 0.9988, 0.5], ["O", "1c", 0.5, 0.0009, 0], ["O", "1c", 0.5, 0.5005, 0], ["O", "1d", 0.5, 0.0005, 0.5], ["O", "1d", 0.5, 0.5005, 0.5], ["O", "2e", -0.0213, 0.2499, 0.2478], ["O", "2e", 0.0274, 0.7575, 0.249], ["O", "2e", 0.2492, 0.7503, 0.5231], ["O", "2e", 0.2505, 0.2436, 0.0275], ["O", "2e", 0.2497, 0.7509, -0.0234], ["O", "2e", 0.2519, 0.2435, 0.4741], ["O", "2e", 0.5245, 0.2506, 0.2475], ["O", "2e", 0.4725, 0.7583, 0.2484]], "relaxed_in": "r²SCAN+U (U = 1.7 eV on Mn and 2.5 eV on Fe)", "starting_structure": "a calculated one from the Materials Project"}, "ground_state": {"method": "r²SCAN+U", "program": "dft", "energy_above_hull_meV_per_atom": 38}, "notes_on_the_results": {"notes": ["By their coarse meshes of k-points, the list's energies can be several meV off.", "The magnetic order is undecided, since the lowest states are too close to rank with confidence. One of them has a net moment of 21.1 μB per formula unit, and the values are for another. Spins are opposed in all of the Mn1–Mn4 pairs at 3.79 Å and in all of the Mn2–Mn5 pairs at 3.79 Å. The pairs that O bridges at over 140° are Fe–O–Fe at 3.79 Å (168 to 180°) and 3.85 Å (180°), all parallel; Mn–O–Mn at 3.79 Å (167 to 180°) and 3.85 Å (180°), all opposed; and Fe–O–Mn at 3.80 Å (167 to 180°) and 3.85 Å (180°), 1/5 opposed.", "This is the lowest state found from 57 collinear starts. The list's distances and energies, per Mn or Fe atom, are from rougher runs with fewer k-points, on the structure relaxed from parallel spins. With the two compared states relaxed and with the full k-points, this state lies 18.8 meV per Mn or Fe atom below parallel spins. The list leaves out further states, from −4.6 up.", "The electrons with a U may settle in several states, and this is the lowest that a search found in this cell.", "It is a half-metal, with its gap in the minority spin. The polarisation's average reaches an edge of that gap, so the polarisation isn't a half-metal's 100% in the other spin, and the crystal may only be near one.", "The crystal comes out as a metal with its U, which suits insulators: a U favours moments, and an order of charges or orbitals that would open a gap can be missed."]}}